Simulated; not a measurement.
{"title": "A matched pair for the selective deposition of HfO₂: Hf(NMe₂)₄, with Si(nPr)(OMe)₃ as the inhibitor, on W(110) and on Ta₂O₅", "precursor": "Hf(NMe₂)₄ [tetrakis(dimethylamido)hafnium]", "inhibitor": "Si(nPr)(OMe)₃ [trimethoxy(propyl)silane]", "co-reactant": "H₂O [water]", "series": ["Selective deposition: Hf(NMe₂)₄ [tetrakis(dimethylamido)hafnium], after each inhibitor, on two surfaces. The first is bare W(110), and the second is amorphous Ta₂O₅ with 4.7 OH per nm²", "Selective deposition: Hf(NMe₂)₄ [tetrakis(dimethylamido)hafnium], after Si(nPr)(OMe)₃ [trimethoxy(propyl)silane], on two surfaces. The first is bare W(110), and the second is each member in turn"], "method": "Plane-wave PAW DFT, on periodic slabs. Learned potentials quenched any glass and proposed the poses and paths, and r²SCAN+rVV10 refined the lowest, so it gives the structures, bond lengths and charges. The other functionals' energies are single points on those structures, with hybrids only where the slab has a gap. A lower pose or path may exist, and only a few sorts of first reaction were searched. On a layer those were up to three sorts at what is left of the surface, and one attack on the inhibitor.", "known_errors": "Such calculations failed our test of whether they predict a measured selectivity. A kinetic rule, which we fixed beforehand, turned their energies into a call of growth on one surface, on the other, or with no selectivity. It was right for 22 of 50 published cases (44%), where always saying “no selectivity” is right for 25. Of the 25 selective cases it got 6 and had 3 backwards, and it called 9 of the other 25 selective. Where all the functionals agreed it was right for 19 of 38. On 24 further cases it got 11, as does that same guess. This tests the slabs, the energies and that rule together, and says nothing of any one energy's accuracy. The simpler comparisons of rates that are given here weren't tested themselves, and neither they nor the methods' agreement should be read as a forecast of whether or where a film grows. Each surface is one small, ideal patch, which is taken to stay as it is. A rate is that of the most reactive site that was found, however scarce, so a face with few such sites can seem as reactive as one with many. Steps, grain boundaries, dirt, later reactions, the precursor's decomposition in the gas and the growth of nuclei are left out, so a ratio of first steps' rates isn't a film's selectivity. This method's transition states missed our check against measurements: r²SCAN+rVV10 put 18 of 19, mostly of small molecules on silicon and metals, lower against the gas than experiments do, and was off by 0.38 eV on average (76% of their mean size, or 3.7 decades in a rate at 250 °C), and rev-vdW-DF2 by 0.30 eV (59%). A second check judged r²SCAN+rVV10's mean errors by pass marks that we fixed beforehand. Its measurements are mostly of small molecules, and its desorptions mostly of weakly bound ones, near 200 K. The 55 free-energy barriers to desorption from metals were 22% off, mostly too high, which passes, but is no better than guessing one value for all (rev-vdW-DF2 was 30% off, mostly too low, and misses). Without Au and Ag r²SCAN+rVV10's error is 32%, which would miss. The 31 on bare oxides and graphite were 18% off, which passes (rev-vdW-DF2 was 29% off, and misses). The 20 prefactors of desorption were 1.5 decades off, mostly too high, which only just passes, but is no better than guessing one value for all. The 16 free-energy barriers to a first reaction on metals were 26% off, mostly too low, which misses (rev-vdW-DF2 was 26% off, mostly too low, and misses). The 14 free-energy barriers to a layer's decomposition on metals were 51% off, mostly too high, which misses, and is no better than guessing one value for all (rev-vdW-DF2 was 50% off, and misses). The worst was four times too high, in a perfect layer that left its fragments no free site, and 3 more layers gave no value. The 10 chances that a precursor reacts at a collision were 4.2 decades off, too high in 8, which misses, and is no better than guessing one value for all (rev-vdW-DF2 was 4.0 decades off, too high in 8, and misses). About half of those references are our estimates from the dose that saturates a face, whereas the calculation is for its best site. The 12 chances that H₂ or CH₄ reacts at a collision with a metal were 1.6 decades off, too high in 12, which passes (rev-vdW-DF2 was 1.0 decades off, too high in 10, and passes). The 43 full layers' densities were 27% off, which misses. On metals the outcome was right for 42 of 43 molecules that react on heating, and 18 of 27 that leave whole, which misses. Another 5 of its slowest cases hadn't ended. No rate was checked for a precursor of Mo, Ru or Hf, on a native oxide, or for any precursor on a layer. The Ta₂O₅ slab isn't in its lowest form. The values here count from the slab as it was prepared, unless they say otherwise.", "definitions": "Energies are electronic ones, in eV, with no zero-point term. A binding energy, a top and a reaction energy count from the surface and the molecule apart, and are negative where they lie lower. A reaction's top is its highest saddle, or what stands in for one, and its products may lie higher still. Its barrier is that top above the whole molecule's bound state, as it's given. No barrier was searched between that state and the gas or a path's start, so the desorption barrier is taken as the binding's size. A reaction's values are those of the site where its path was followed, and its product may lie lower at another. A table of the fastest reaction's rates takes each method's own fastest at each temperature. But on a layer each reaction's way in from the gas was followed too, and gives the top where it's the harder step. A layer's loss counts from the intact layer, with any co-reactant apart. It's that of one of the better-held molecules, so a weaker one may go sooner, and the last ones later. A method that has no value for it is given r²SCAN+rVV10's in the fates. Those and the uptakes are a freshly dosed layer's, before any co-reactant. A star marks what is bound to the surface, and ·H a molecule or ligand that has taken up a hydrogen.", "rates": {"about": "Rates are by transition-state theory, from each named method's energies on r²SCAN+rVV10's structures, with a value for each temperature. The spread is the range of the methods' logarithms. rev-vdW-DF2 and optB88-vdW are close kin, so their agreement shows little. Gases are ideal, with their translation, rigid rotation, symmetry number and spin. Calculated vibrations are r²SCAN+rVV10's harmonic ones, of the whole molecule and of the surface's light atoms that it engages. A small imaginary one counts as real, and any under 50 cm⁻¹ is raised to that. Estimated vibrations come from a rule of ours, which turns a gas's rigid motions into soft vibrations and is fitted to calculated ones, so their prefactors are only typical ones. On 919 calculated states, most of them outside that fit, it misses the free energy's thermal part by 12% on average (about 13-fold in a rate at 280 °C), and by far more with bulky ligands, so it's shifted to match a like calculated state where there is one. For a bulky precursor that is bonded or reacting on an insulator's layer, that shift instead comes from fits of ours to how tightly its structure is held, made on about 4,000 calculated states. With each face left out in turn, they miss those states' thermal part by 5% on average (about threefold in a rate at 250 °C). They're less sure in the most crowded states, and at a top that is no saddle. On a conductor's layer the same fits are used, and are less sure, since they were made on insulators. They're corrected there by half of their mean miss on the clean face, for that precursor or else for others. Every site is taken to cover 0.2 nm², to match the calculated one, to ignore its neighbours and to trap each molecule that strikes it while it's empty. Desorption follows from that by detailed balance. “At once” marks a constant over kT/h, about 10¹³ s⁻¹, where this theory fails and no spread is given. A reaction's rate is how fast an unreacted site is converted for good, if that were its only reaction. A product can fall back until its by-product leaves, or until a further step uses it up, which is assumed to take a second. Only the time that a site spends unreacted is counted, so a rate can exceed that step's. A reaction with no barrier, whose product lies below the bound molecule, is taken straight from the gas, with no wait as that molecule, so its rate is an upper limit. A layer's group that leaves as a molecule counts as lost only once it's in the gas. An H atom that splits off an arriving molecule on a metal is assumed not to return. The rate includes the wait for a molecule, so it can't exceed the collisions, and methods that all reach that limit may still differ on the barrier. Tunnelling, other conformers and a weakly bound molecule's free gliding are left out, so the spread isn't the whole error. These are single steps on an ideal face, and not rates of growth.", "celsius": [150, 250, 350], "pressures_Pa": {"precursor": 10, "inhibitor": 100, "co-reactant": 100}}, "surfaces": {"W(110)": {"is": "bare W(110)", "work_function_eV": {"r²SCAN+rVV10": 4.99}}, "Ta₂O₅": {"is": "amorphous Ta₂O₅ with 4.7 OH per nm²", "note": "This is one patch of 1.3 nm² of one glass, whose sites differ from each other and from other patches'.", "slab's_band_edges_from_the_vacuum_eV": {"r²SCAN+rVV10": {"highest_filled": -6.63, "lowest_empty": -2.87}, "HSE06-D3(BJ)": {"highest_filled": -7.41, "lowest_empty": -2.54}}}}, "precursor_on_the_clean_surfaces": {"W(110)": {"cell": "1.13 nm², 64 atoms before the gas, 3×3 k-points and 510 eV", "whole_molecule": {"held_by": "3 bonds between its Hf and the face's W and 3 bonds between its N and the face's W", "shortest_distances_Å": {"its Hf to the face's W": 2.97, "its N to the face's W": 2.3}, "its_most_stretched_bond": "Hf–N, by 7%", "bader_charge_of_the_bound_molecule_e": -0.37, "binding_energy_eV": {"r²SCAN+rVV10": -4.02, "rev-vdW-DF2": -3.41, "optB88-vdW": -3.36, "spread": "0.66 eV (16%)"}, "vibrations": "calculated", "desorption": {"log10_prefactor_per_second_at_250_C": 23.8, "log10_rate_constant_per_second": {"r²SCAN+rVV10": [-23.7, -14.6, -8.5], "rev-vdW-DF2": [-16.6, -8.8, -3.6], "optB88-vdW": [-15.9, -8.3, -3.2], "spread": [7.8, 6.3, 5.3]}}}, "fastest_reaction_by_r²SCAN+rVV10_at_250_C": {"equation": "Hf(NMe₂)₄ → C₈H₂₃HfN₄* + H*, by C–H scission", "sort": "scission of one of its C–H bonds", "lengths_at_its_top_Å": {"C–H, parting": 1.48}, "bader_charge_of_the_gas's_atoms_at_its_end_e": -1.24, "barrier_eV": {"r²SCAN+rVV10": 0.4, "rev-vdW-DF2": 0.37, "optB88-vdW": 0.44, "spread": "0.07 eV (18%)"}, "top_eV": {"r²SCAN+rVV10": -3.62, "rev-vdW-DF2": -3.04, "optB88-vdW": -2.92, "spread": "0.70 eV (19%)"}, "vibrations": "calculated", "log10_prefactor_per_second_at_250_C": 13.2}, "log10_rate_of_the_fastest_reaction_per_site_per_second": {"r²SCAN+rVV10": [4.1, 4.1, 4.0], "rev-vdW-DF2": [4.1, 4.1, 4.0], "optB88-vdW": [4.1, 4.1, 4.0], "spread": [0.0, 0.0, 0.0]}, "other_reactions": [{"equation": "Hf(NMe₂)₄ → Hf(NMe₂)₃* + NMe₂*", "doubts": ["Some of these results are doubtful; see the notes after them."], "notes_on_the_results": {"doubts": ["At 250 °C its product mostly falls back.", "One of its bonds parts where no saddle was located, so its saddle is that of another stage."]}}]}, "Ta₂O₅": {"cell": "1.27 nm², 102 atoms before the gas, 1×1 k-points and 540 eV", "whole_molecule": {"held_by": "1 bond between its N and the face's Ta, 1 bond between its Hf and the face's O and 1 hydrogen bond between its N and the face's H", "shortest_distances_Å": {"its N to the face's Ta": 2.14, "its Hf to the face's O": 2.17, "its N to the face's H": 1.75}, "its_most_stretched_bond": "Hf–N, by 15%", "bader_charge_of_the_bound_molecule_e": 0.25, "binding_energy_eV": {"r²SCAN+rVV10": -2.21, "rev-vdW-DF2": -1.83, "optB88-vdW": -2.18, "HSE06-D3(BJ)": -2.17, "ωB97M-V": -2.3, "spread": "0.47 eV (21%)"}, "vibrations": "calculated", "desorption": {"log10_prefactor_per_second_at_250_C": 22.9, "log10_rate_constant_per_second": {"r²SCAN+rVV10": [-1.7, 3.0, 6.2], "rev-vdW-DF2": [2.8, 6.7, 9.2], "optB88-vdW": [-1.3, 3.3, 6.5], "HSE06-D3(BJ)": [-1.3, 3.3, 6.5], "ωB97M-V": [-2.8, 2.1, 5.4], "spread": [5.6, 4.6, 3.8]}}}, "fastest_reaction_by_r²SCAN+rVV10_at_250_C": {"equation": "O–H* + Hf(NMe₂)₄ → O–Hf(NMe₂)₃* + HNMe₂", "doubts": ["Some of these results are doubtful; see the notes after them."], "sort": "exchange of its NMe₂ with the face's O–H", "desorption_barrier_of_the_by_product_eV": {"r²SCAN+rVV10": 0.85, "rev-vdW-DF2": 0.75, "optB88-vdW": 0.87, "HSE06-D3(BJ)": 0.8, "ωB97M-V": 0.88, "spread": "0.13 eV (15%)"}, "vibrations": "calculated and estimated", "notes_on_the_results": {"doubts": ["No barrier was found on the path to its product, so its rate is an upper limit."]}}, "log10_rate_of_the_fastest_reaction_per_site_per_second": {"r²SCAN+rVV10": [4.1, 4.1, 4.0], "rev-vdW-DF2": [4.1, 4.1, 4.0], "optB88-vdW": [4.1, 4.1, 4.0], "HSE06-D3(BJ)": [4.1, 4.1, 4.0], "ωB97M-V": [4.1, 4.1, 4.0], "spread": [0.0, 0.0, 0.0]}, "other_reactions": [{"equation": "Hf(NMe₂)₄ → HfC₈H₂₄N₄(H₂)*, with what it took from the face in brackets", "notes_on_the_results": {"doubts": ["No barrier was found."]}}, {"equation": "Hf(NMe₂)₄ → Hf(NMe₂)₃* + NMe₂*", "doubts": ["Some of these results are doubtful; see the notes after them."], "r²SCAN+rVV10": {"top_eV": -1.91}, "notes_on_the_results": {"doubts": ["At 250 °C its product mostly falls back.", "On its path the molecule comes near its periodic image, so the values include that contact.", "Its reaction energy is that of a lower form of the product, to which no way was calculated."]}}]}}, "inhibitor_on_the_clean_surfaces": {"W(110)": {"cell": "1.13 nm², 64 atoms before the gas, 3×3 k-points and 540 eV", "doubts": ["Some of these results are doubtful; see the notes after them."], "whole_molecule": {"held_by": "2 bonds between its Si and the face's W and 4 bonds between its O and the face's W", "shortest_distances_Å": {"its Si to the face's W": 2.61, "its O to the face's W": 2.15}, "its_most_stretched_bond": "Si–O, by 26%", "bader_charge_of_the_bound_molecule_e": -0.95, "binding_energy_eV": {"r²SCAN+rVV10": -2.41, "rev-vdW-DF2": -2.03, "optB88-vdW": -2.0, "spread": "0.41 eV (17%)"}, "vibrations": "calculated", "desorption": {"log10_prefactor_per_second_at_250_C": 21.8, "log10_rate_constant_per_second": {"r²SCAN+rVV10": [-6.4, -1.0, 2.6], "rev-vdW-DF2": [-1.8, 2.7, 5.8], "optB88-vdW": [-1.5, 3.0, 6.0], "spread": [4.9, 4.0, 3.4]}}}, "fastest_reaction_by_r²SCAN+rVV10_at_250_C": {"equation": "Si(nPr)(OMe)₃ → C₆H₁₅O₃Si* + H*, by C–H scission", "doubts": ["Some of these results are doubtful; see the notes after them."], "sort": "scission of one of its C–H bonds", "lengths_at_its_top_Å": {"C–H, parting": 1.46}, "bader_charge_of_the_gas's_atoms_at_its_end_e": -1.93, "barrier_eV": {"r²SCAN+rVV10": 0.49, "rev-vdW-DF2": 0.49, "optB88-vdW": 0.56, "spread": "0.07 eV (14%)"}, "top_eV": {"r²SCAN+rVV10": -1.93, "rev-vdW-DF2": -1.54, "optB88-vdW": -1.44, "spread": "0.49 eV (25%)"}, "reaction_energy_eV": {"r²SCAN+rVV10": -3.48, "rev-vdW-DF2": -2.91, "optB88-vdW": -2.77, "spread": "0.71 eV (20%)"}, "vibrations": "calculated and estimated", "log10_prefactor_per_second_at_250_C": 13.6, "notes_on_the_results": {"doubts": ["In its product's settled form a further bond (Si–O) is 53% longer than in the gas, and so has all but parted.", "Its reaction energy is that of a lower form of the product, to which no way was calculated."]}}, "log10_rate_of_the_fastest_reaction_per_site_per_second": {"r²SCAN+rVV10": [5.3, 5.3, 5.2], "rev-vdW-DF2": [5.3, 5.3, 5.2], "optB88-vdW": [5.3, 5.3, 5.2], "spread": [0.0, 0.0, 0.0]}, "other_reactions": [{"equation": "Si(nPr)(OMe)₃ → Si(nPr)(OMe)₂* + OMe*", "doubts": ["Some of these results are doubtful; see the notes after them."], "r²SCAN+rVV10": {"reaction_energy_eV": -3.14}, "notes_on_the_results": {"doubts": ["Its reaction energy is that of a lower form of the product, to which no way was calculated."]}}], "notes_on_the_results": {"doubts": ["The bound molecule has a bond far longer than in the gas (Si–O, by 26%), so it's only loosely called whole."]}}}, "inhibitor_layers": {"W(110)": {"form": "a layer of SiC₅H₁₃O₂ and CH₂O from Si(nPr)(OMe)₃, held by Si–W and O–W bonds (Si(nPr)(OMe)₃ → SiC₅H₁₃O₂* + CH₂O* + ½ H₂)", "doubts": ["Some of these results are doubtful; see the notes after them."], "molecules_in_the_cell": 3, "molecules_per_nm2": 2.0, "height_Å": 6.3, "bonds_to_the_face_of_its_largest_fragment": {"Si–W": {"for_each_molecule": 1.0, "mean_Å": 2.51}, "O–W": {"for_each_molecule": 2.0, "mean_Å": 2.21}}, "share_of_the_face_hidden_from_above": 0.98, "widest_opening_from_above_Å": 0.8, "widest_opening_with_one_missing_Å": 5.0, "energy_of_adding_the_first_eV": {"r²SCAN+rVV10": -2.94, "rev-vdW-DF2": -2.58, "optB88-vdW": -2.53, "spread": "0.41 eV (14%)"}, "loss_by_heat": {"equation": "C₅H₁₃O₂Si* → C₃H₇* + C₂H₆O₂Si*", "doubts": ["Some of these results are doubtful; see the notes after them."], "top_eV": {"r²SCAN+rVV10": 1.56, "rev-vdW-DF2": 1.5, "optB88-vdW": 1.53, "spread": "0.06 eV (4%)"}, "reaction_energy_eV": {"r²SCAN+rVV10": 1.3, "rev-vdW-DF2": 1.28, "optB88-vdW": 1.33, "spread": "0.05 eV (4%)"}, "vibrations": "estimated", "notes_on_the_results": {"doubts": ["By r²SCAN+rVV10 at 250 °C its product mostly falls back, so its rate of crossing is an upper limit on its decomposing by this path.", "A stretch of its way has no located saddle, and a higher one may lie there.", "Its top has no imaginary vibration among the atoms that were moved, so it's very flat, or needs more of the face to move.", "In C₅H₁₃O₂Si* → C₃H₇* + C₂H₆O₂Si* nothing was followed to the gas. Its products lie where the path ended, which may be far above their lowest places. So the molecule may decompose nearly as fast as it crosses that top.", "Its molecules also rest on the face by a fully bonded N, O or S. Scissions at that atom weren't searched, so the layer may go far sooner than this."]}}, "notes_on_the_results": {"doubts": ["The program warned of the cell with 4 molecules (density in vacuum)."]}}, "Ta₂O₅": {"form": "a layer of SiC₅H₁₃O₂ from Si(nPr)(OMe)₃, held by Si–O bonds, in place of some of the face's H (Si(nPr)(OMe)₃ + H* → SiC₅H₁₃O₂* + CH₄O)", "molecules_in_the_cell": 2, "molecules_per_nm2": 1.6, "height_Å": 3.6, "bonds_to_the_face": {"Si–O": {"for_each_molecule": 1.0, "mean_Å": 1.62}}, "hydrogen_bonds": {"the face's O–H to its O": {"for_each_molecule": 1.5, "mean_Å": 1.76}}, "share_of_the_face_hidden_from_above": 0.65, "widest_opening_from_above_Å": 4.7, "widest_opening_with_one_missing_Å": 7.3, "face's_protons_left_in_the_cell": {"O–H": 4}, "energy_of_adding_the_first_eV": {"r²SCAN+rVV10": -1.3, "rev-vdW-DF2": -1.21, "optB88-vdW": -1.46, "HSE06-D3(BJ)": -1.56, "ωB97M-V": -1.37, "spread": "0.35 eV (27%)"}, "loss_by_heat": {"equation": "C₅H₁₃O₃Si* + H* → C₅H₁₄O₃Si", "doubts": ["Some of these results are doubtful; see the notes after them."], "top_eV": {"r²SCAN+rVV10": 1.41, "rev-vdW-DF2": 1.4, "optB88-vdW": 1.41, "HSE06-D3(BJ)": 1.58, "ωB97M-V": 1.44, "spread": "0.18 eV (13%)"}, "vibrations": "calculated", "notes_on_the_results": {"doubts": ["A stretch of its way has no located saddle, and a higher one may lie there.", "The layer is crowded, in that its weakest molecule gains 0.3 eV less than a lone one in r²SCAN+rVV10. Any one molecule's loss can relieve that, so a fast loss may only thin the layer."]}}, "loss_by_H₂O": {"equation": "C₅H₁₃O₃Si* + H₂O → C₅H₁₄O₃Si + OH*", "doubts": ["Some of these results are doubtful; see the notes after them."], "top_eV": {"r²SCAN+rVV10": 0.55, "rev-vdW-DF2": 0.57, "optB88-vdW": 0.56, "HSE06-D3(BJ)": 0.68, "ωB97M-V": 0.71, "spread": "0.16 eV (29%)"}, "vibrations": "calculated", "log10_rate_per_molecule_per_second": {"r²SCAN+rVV10": [-6.2, -3.7, -2.7], "rev-vdW-DF2": [-5.2, -3.7, -2.8], "optB88-vdW": [-9.0, -5.2, -3.0], "HSE06-D3(BJ)": [-9.4, -5.6, -3.8], "ωB97M-V": [-7.7, -5.2, -4.0], "spread": [4.2, 1.9, 1.3]}, "notes_on_the_results": {"doubts": ["The layer is crowded, in that its weakest molecule gains 0.3 eV less than a lone one in r²SCAN+rVV10. Any one molecule's loss can relieve that, so a fast loss may only thin the layer."]}}}}, "precursor_on_a_full_layer": {"W(110)": {"note": "These take the layer as given, though r²SCAN+rVV10 doesn't show it to stay at 350 °C.", "doubts": ["Some of these results are doubtful; see the notes after them."], "whole_molecule": {"held_by": "no bond or hydrogen bond, going by distances", "shortest_distances_Å": {"its H to an inhibitor's H": 2.02}, "height_of_its_Hf_above_the_undisturbed_layer's_highest_heavy_atom_Å": 1.0, "bader_charge_of_the_bound_molecule_e": 0.01, "binding_energy_eV": {"r²SCAN+rVV10": -0.89, "rev-vdW-DF2": -0.74, "optB88-vdW": -1.1, "spread": "0.36 eV (40%)"}, "vibrations": "estimated", "desorption": {"log10_prefactor_per_second_at_250_C": 19.1, "log10_rate_constant_per_second": {"r²SCAN+rVV10": [9.8, 11.6, 12.8], "rev-vdW-DF2": [11.7, "at once", "at once"], "optB88-vdW": [7.4, 9.6, 11.1], "spread": [4.3, null, null]}}}, "fastest_reaction_by_r²SCAN+rVV10_at_250_C": {"equation": "Hf(NMe₂)₄ → C₈H₂₃HfN₄* + H*, by C–H scission", "doubts": ["Some of these results are doubtful; see the notes after them."], "sort": "scission of one of its C–H bonds", "lengths_at_its_top_Å": {"C–H, parting": 1.59}, "barrier_eV": {"r²SCAN+rVV10": 1.41, "rev-vdW-DF2": 1.51, "optB88-vdW": 1.54, "spread": "0.13 eV (9%)"}, "top_eV": {"r²SCAN+rVV10": 0.51, "rev-vdW-DF2": 0.78, "optB88-vdW": 0.45, "spread": "0.33 eV (65%)"}, "vibrations": "estimated", "log10_prefactor_per_second_at_250_C": 10.4, "notes_on_the_results": {"doubts": ["By r²SCAN+rVV10 at 250 °C its H could return within a second, so its rate holds only if that H is carried off.", "Its saddle wasn't followed down to the reactants and the products.", "The search moved inhibitors by up to 2.5 Å across the face, and the energies include that. No barrier to those moves was calculated, so the layer may block more than this shows."]}}, "log10_rate_of_the_fastest_reaction_per_site_per_second": {"r²SCAN+rVV10": [-9.7, -8.8, -8.1], "rev-vdW-DF2": [-12.8, -11.3, -10.3], "optB88-vdW": [-8.8, -8.1, -7.6], "spread": [4.0, 3.2, 2.7]}, "other_reactions": [{"equation": "Hf(NMe₂)₄ → Hf(NMe₂)₃* + NMe₂*", "doubts": ["Some of these results are doubtful; see the notes after them."], "notes_on_the_results": {"doubts": ["At 250 °C its product mostly falls back.", "The search moved inhibitors by up to 2.8 Å across the face, and the energies include that. No barrier to those moves was calculated, so the layer may block more than this shows."]}}, {"equation": "[CH₂O]* + Hf(NMe₂)₄ → NMe₂* + [CH₂O]Hf(NMe₂)₃*, where the inhibitor's group is in square brackets", "doubts": ["Some of these results are doubtful; see the notes after them."], "r²SCAN+rVV10": {"top_eV": 1.34}, "notes_on_the_results": {"doubts": ["At 250 °C its product mostly falls back.", "Its saddle wasn't followed down to the reactants and the products."]}}], "notes_on_the_results": {"doubts": ["The search moved inhibitors by up to 2.4 Å across the face, and the energies include that. No barrier to those moves was calculated, so the layer may block more than this shows."]}}, "Ta₂O₅": {"note": "These take the layer as given, though r²SCAN+rVV10 doesn't show it to stay at 350 °C.", "cell": "1.27 nm², with 142 atoms in the slab and its layer, 1×1 k-points and a cutoff of 540 eV", "not_searched": ["The clean face's reaction Hf(NMe₂)₄ → Hf(NMe₂)₃* + NMe₂* wasn't searched here."], "whole_molecule": {"held_by": "no bond or hydrogen bond, going by distances", "shortest_distances_Å": {"its H to the face's H": 1.9}, "height_of_its_Hf_above_the_undisturbed_layer's_highest_heavy_atom_Å": -0.4, "bader_charge_of_the_bound_molecule_e": 0.04, "binding_energy_eV": {"r²SCAN+rVV10": -0.9, "rev-vdW-DF2": -0.79, "optB88-vdW": -1.19, "HSE06-D3(BJ)": -0.99, "ωB97M-V": -0.98, "spread": "0.40 eV (44%)"}, "vibrations": "estimated", "desorption": {"log10_prefactor_per_second_at_250_C": 19.1, "log10_rate_constant_per_second": {"r²SCAN+rVV10": [9.7, 11.5, 12.7], "rev-vdW-DF2": [11.0, 12.6, "at once"], "optB88-vdW": [6.2, 8.7, 10.4], "HSE06-D3(BJ)": [8.6, 10.6, 12.0], "ωB97M-V": [8.7, 10.7, 12.1], "spread": [4.8, 3.9, null]}}}, "fastest_reaction_by_r²SCAN+rVV10_at_250_C": {"equation": "O–H* + Hf(NMe₂)₄ → O–Hf(NMe₂)₃* + HNMe₂", "doubts": ["Some of these results are doubtful; see the notes after them."], "sort": "exchange of its NMe₂ with the face's O–H", "lengths_at_its_top_Å": {"O–H, parting": 1.13, "H–N, forming": 1.46, "Hf–O, forming": 2.16}, "barrier_eV": "Its top lies below the bound state that is given.", "top_eV": {"r²SCAN+rVV10": -1.55, "rev-vdW-DF2": -1.14, "optB88-vdW": -1.61, "HSE06-D3(BJ)": -1.47, "ωB97M-V": -1.68, "spread": "0.54 eV (35%)"}, "desorption_barrier_of_the_by_product_eV": {"r²SCAN+rVV10": 0.3, "rev-vdW-DF2": 0.16, "optB88-vdW": 0.3, "HSE06-D3(BJ)": 0.26, "ωB97M-V": 0.3, "spread": "0.14 eV (47%)"}, "vibrations": "estimated", "notes_on_the_results": {"doubts": ["Other bonds changed too, or an inhibitor was pushed up, and the energies include that."]}}, "log10_rate_of_the_fastest_reaction_per_site_per_second": {"r²SCAN+rVV10": [4.1, 4.1, 4.0], "rev-vdW-DF2": [4.1, 3.4, 1.9], "optB88-vdW": [4.1, 4.1, 4.0], "HSE06-D3(BJ)": [4.1, 4.1, 3.9], "ωB97M-V": [4.1, 4.1, 4.0], "spread": [0.0, 0.7, 2.1]}, "other_reactions": [{"equation": "O–[C₅H₁₃O₂Si]* + Hf(NMe₂)₄ → O–Hf(NMe₂)₃* + [C₅H₁₃O₂Si]NMe₂, where the inhibitor's group is in square brackets, and the product has changes beyond this equation (with all the products on the surface, 1 N–H bond formed with the surface's H)", "doubts": ["Some of these results are doubtful; see the notes after them."], "r²SCAN+rVV10": {"top_eV": 0.77}, "notes_on_the_results": {"doubts": ["Its saddle wasn't followed down to the reactants and the products.", "Other bonds changed too, or an inhibitor was pushed up, and the energies include that."]}}, {"equation": "Hf(NMe₂)₄ → its products* (H–N formed)", "doubts": ["Some of these results are doubtful; see the notes after them."], "notes_on_the_results": {"doubts": ["No barrier was found.", "At 250 °C its product mostly falls back.", "That nothing hinders its way from the gas is the learned potential's finding alone.", "Other bonds changed too, or an inhibitor was pushed up, and the energies include that."]}}]}}, "precursor_on_a_layer_with_one_molecule_missing": {"W(110)": {"note": "These take the layer as given, though r²SCAN+rVV10 doesn't show it to stay at 350 °C.", "not_searched": ["No further reaction was searched, since in the learned potential the precursor reacts freely with the face itself."], "whole_molecule": {"held_by": "bonding of its Hf to an inhibitor's O and bonding of its N to the face's W", "shortest_distances_Å": {"its N to the face's W": 2.31, "its Hf to an inhibitor's O": 2.3}, "height_of_its_Hf_above_the_undisturbed_layer's_highest_heavy_atom_Å": -1.4, "bader_charge_of_the_bound_molecule_e": -0.02, "binding_energy_eV": {"r²SCAN+rVV10": -1.97, "rev-vdW-DF2": -1.56, "optB88-vdW": -1.9, "spread": "0.41 eV (21%)"}, "vibrations": "estimated", "desorption": {"log10_prefactor_per_second_at_250_C": 23.6, "log10_rate_constant_per_second": {"r²SCAN+rVV10": [0.1, 4.6, 7.6], "rev-vdW-DF2": [5.0, 8.6, 11.0], "optB88-vdW": [1.0, 5.3, 8.2], "spread": [4.9, 4.0, 3.4]}}}, "fastest_reaction_by_r²SCAN+rVV10_at_250_C": {"equation": "Hf(NMe₂)₄ → C₈H₂₃HfN₄* + H*, by C–H scission", "sort": "scission of one of its C–H bonds", "lengths_at_its_top_Å": {"C–H, parting": 1.47}, "barrier_eV": {"r²SCAN+rVV10": 0.39, "rev-vdW-DF2": 0.39, "optB88-vdW": 0.46, "spread": "0.07 eV (18%)"}, "reaction_energy_eV": {"r²SCAN+rVV10": -3.08, "rev-vdW-DF2": -2.47, "optB88-vdW": -2.65, "spread": "0.61 eV (20%)"}, "vibrations": "estimated", "log10_prefactor_per_second_at_250_C": 13.1, "notes_on_the_results": {"doubts": ["The search met a form of the layer that lies 0.20 eV below the one that it was given, and its energies count from that."]}}, "log10_rate_of_the_fastest_reaction_per_site_per_second": {"r²SCAN+rVV10": [4.1, 4.1, 4.0], "rev-vdW-DF2": [4.1, 4.1, 3.3], "optB88-vdW": [4.1, 4.1, 4.0], "spread": [0.0, 0.0, 0.7]}, "notes_on_the_results": {"doubts": ["The search met a form of the layer that lies 0.20 eV below the one that it was given, and its energies count from that."]}}, "Ta₂O₅": {"note": "These take the layer as given, though r²SCAN+rVV10 doesn't show it to stay at 350 °C.", "cell": "1.27 nm², with 122 atoms in the slab and its layer, 1×1 k-points and a cutoff of 540 eV", "not_searched": ["The clean face's reaction Hf(NMe₂)₄ → Hf(NMe₂)₃* + NMe₂* wasn't searched here."], "whole_molecule": "No adsorbed state in which it stays whole is given.", "fastest_reaction_by_r²SCAN+rVV10_at_250_C": {"equation": "O–H* + Hf(NMe₂)₄ → O–Hf(NMe₂)₃* + HNMe₂", "doubts": ["Some of these results are doubtful; see the notes after them."], "sort": "exchange of its NMe₂ with the face's O–H", "lengths_at_its_top_Å": {"O–H, parting": 1.0, "H–N, forming": 1.83, "Hf–O, forming": 2.32}, "desorption_barrier_of_the_by_product_eV": {"r²SCAN+rVV10": 0.98, "rev-vdW-DF2": 0.87, "optB88-vdW": 1.04, "HSE06-D3(BJ)": 0.89, "ωB97M-V": 1.08, "spread": "0.21 eV (21%)"}, "vibrations": "estimated", "notes_on_the_results": {"doubts": ["Its saddle wasn't followed down to the reactants and the products."]}}, "log10_rate_of_the_fastest_reaction_per_site_per_second": {"r²SCAN+rVV10": [4.1, 4.1, 4.0], "rev-vdW-DF2": [4.1, 4.1, 3.8], "optB88-vdW": [4.1, 4.1, 4.0], "HSE06-D3(BJ)": [4.1, 4.1, 4.0], "ωB97M-V": [4.1, 4.1, 4.0], "spread": [0.0, 0.0, 0.2]}, "other_reactions": [{"equation": "Hf(NMe₂)₄ → HfC₈H₂₄N₄(H₂)*, with what it took from the face in brackets", "doubts": ["Some of these results are doubtful; see the notes after them."], "r²SCAN+rVV10": {"reaction_energy_eV": -1.94}, "notes_on_the_results": {"doubts": ["No barrier was found.", "At 250 °C its product mostly falls back.", "That nothing hinders its way from the gas is the learned potential's finding alone."]}}, {"doubts": ["Its top is a structure with a sum of its reacting bonds' lengths held where, in DFT's own scan along that, the force on its spring changed sign.", "Some of these results are doubtful; see the notes after them."], "notes_on_the_results": {"doubts": ["Its top is a constrained structure, and no saddle.", "Other bonds changed too, or an inhibitor was pushed up, and the energies include that."]}}, {"equation": "Hf(NMe₂)₄ → its products* (H–N formed)", "doubts": ["Some of these results are doubtful; see the notes after them."], "r²SCAN+rVV10": {"reaction_energy_eV": -2.79}, "notes_on_the_results": {"doubts": ["No barrier was found.", "That nothing hinders its way from the gas is the learned potential's finding alone.", "Other bonds changed too, or an inhibitor was pushed up, and the energies include that."]}}], "notes_on_the_results": {"doubts": ["No sound bound state of the whole precursor was found, but a pose reacted as DFT relaxed it."]}}}, "run_times": {"about": "Measured hours of all the calculations that this pair draws on, most of which other records share. A card is a GPU.", "programs": ["dft", "dft", "PET-MAD-S 1.6.0", "simple-dftd3 1.7"], "r²SCAN+rVV10": {"core_hours": 2368.58}, "rev-vdW-DF2": {"core_hours": 185.07}, "optB88-vdW": {"core_hours": 207.81}, "HSE06-D3(BJ)": {"core_hours": 155.52, "card_hours": 0.17}, "ωB97M-V": {"core_hours": 464.07, "card_hours": 0.45}, "searches, and other runs": {"core_hours": 979.96, "card_hours": 0.35}}}